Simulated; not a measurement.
{"formula": "La2Ru2Ga2B", "space_group": "C2/m", "property": "relaxed structure and formation energy", "method": {"name": "r²SCAN", "program": "dft", "known_error": "On alloys and other crystals with few anions or none in our tests, it missed measured formation enthalpies by 0.05 eV per atom and volumes by 1.5% on average. Its competing phases and elements may have used any of our builds. Put on one zero, their energies agreed within 0.13 meV per atom in nine of ten, but about one magnetic run in fifty ended in another state."}, "notes": ["A learned potential took the relaxation's first steps, and DFT finished it. No distortion of lower symmetry was looked for, except any that an order of spins or orbitals brings, so the crystal may be unstable against one.", "The hull is built from a list of measured and predicted phases of these elements, in the same method. Most of those were relaxed by a learned potential and then loosely by DFT, which in a few left the potential's cell as it was.", "In our tests the cohesive energies of 22 transition metals missed by 0.4 eV per atom on average, and a compound carries its elements' errors in proportion.", "The states at the Fermi level are averaged over about 0.1 eV.", "Our list of phases has no other structure of this formula, so none was compared."], "values": {"formation_energy_eV_per_atom": -0.607, "energy_above_hull_meV_per_atom": 38, "cohesive_energy_eV_per_atom": 5.22, "band_gap_eV": 0.0, "states_at_fermi_level_per_eV_per_atom": 0.63, "unenhanced_sommerfeld_coefficient_mJ_per_K2_per_mol_of_atoms": 1.49, "density_g_per_cm3": 7.5, "volume_Å3_per_atom": 19.94, "magnetic_order": "none", "dimensions_of_bonding": 3, "is_polar": false, "nearest_neighbours_Å": {"Ru–B": 1.94, "Ru–Ga": 2.5, "La–B": 2.9}, "neighbours": {"La": "2 B at 2.90 Å, 6 Ru at 3.15 to 3.73 Å, 6 Ga at 3.26 to 3.46 Å and 3 La (1 at 3.71 and 2 at 3.88 Å)", "Ru": "1 B at 1.94 Å, 3 Ga (2 at 2.50 and 1 at 2.53 Å), 4 La (1 at 3.15, 2 at 3.24 and 1 at 3.36 Å) and 2 Ru at 3.16 Å", "Ga": "3 Ru (2 at 2.50 and 1 at 2.53 Å), 1 Ga at 2.81 Å and 6 La at 3.26 to 3.46 Å", "B": "2 Ru at 1.94 Å (180° apart) and 4 La at 2.90 Å [BRu₂La₄ octahedron, uneven bonds, angles 79 to 101°]"}, "lowest_mixture_of_other_formulas": [{"formula": "LaRuGa", "space_group": "P4/nmm", "share_of_atoms": 0.429, "formation_energy_eV_per_atom": -0.601, "structure_is_by_analogy": true}, {"formula": "LaRu2B2", "space_group": "Fddd", "share_of_atoms": 0.357, "formation_energy_eV_per_atom": -0.593, "structure_is_by_analogy": true}, {"formula": "LaGa2", "space_group": "P6/mmm", "share_of_atoms": 0.214, "formation_energy_eV_per_atom": -0.819, "structure_is_from": "the Materials Project"}], "energy_above_that_mixture_meV_per_atom": 38}, "structure": {"cell": {"a": 10.938, "b": 4.475, "c": 7.578, "beta": 131.19}, "sites": [["La", "4i", 0.4425, 0, 0.1817], ["Ru", "4i", 0.2069, 0, 0.3191], ["Ga", "4i", 0.1654, 0, 0.61], ["B", "2a", 0, 0, 0]], "relaxed_in": "r²SCAN", "before_relaxation": {"source": "a calculated one from the Alexandria database", "space_group": "C2/m", "cell": {"a": 10.898, "b": 4.508, "c": 7.572, "beta": 130.86}, "sites": [["La", "4i", 0.4417, 0, 0.1798], ["Ru", "4i", 0.2081, 0, 0.3195], ["Ga", "4i", 0.1634, 0, 0.6104], ["B", "2a", 0, 0, 0]]}}, "notes_on_the_results": {"notes": ["The formation energy is relative to double hcp La, hcp Ru, α-Ga and α-rhombohedral B.", "No lower state came from starting with parallel or opposed spins."]}, "run_times": {"relaxation_and_ground_state": ["The learned potential PET-MAD, first guess at the structure, which DFT may not use (7 atoms): 17 s on 4 vCPUs (AMD EPYC).", "r²SCAN single point, 7 runs (7 atoms): from 12 s (256 k-points, light settings) to 25 s (240 k-points, spin-polarised, light settings) on 4 vCPUs (AMD EPYC), summing to 2.2 min.", "r²SCAN single point, 5 runs: from 8 s (7 atoms, 672 k-points) to 19 s (14 atoms, 128 k-points, spin-polarised, light settings) on 16 vCPUs (AMD EPYC), summing to 65 s.", "r²SCAN relaxation (7 atoms, 288 k-points, 6 steps): 9 s on 16 vCPUs (AMD EPYC).", "r²SCAN single point with band energies (7 atoms, 360 k-points, bands at 404 k-points): 12 s on 16 vCPUs (AMD EPYC).", "Together these used 33 vCPU-minutes."]}}